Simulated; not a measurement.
{"formula": "NbSeO5", "space_group": "P1", "property": "Bader charges", "method": {"name": "r²SCAN+rVV10, with Bader's analysis of the density", "program": "our DFT code", "known_error": "In our tests on over 100 crystals, our DFT code's and VASP's mean charges of an element differed by 0.01 e in the median, and by about 0.3 e at most, in perchlorates, where our DFT code's match a calculation with all the electrons."}, "notes": ["Sites are numbered by element in the order of the structure's list, and are given only where an element's atoms differ by 0.05 e or more.", "A Bader charge is not an oxidation state: in a salt it's usually smaller, and in an alloy it also counts how the atoms share the space.", "Our own script averages the atoms' charges, and gives any maximum of the density on a bond between two like atoms of a non-metal or metalloid to those atoms.", "The remaining notes are on the crystal's structure and ground state.", "In a wide-gap oxide of Ti, V, Nb, Ta, Mo or W, the gap in r²SCAN+rVV10 is typically 0 to 15% below the measured edge of absorption, by our tests."], "values": {"mean_charges_e": {"Nb": 2.86, "Se": 2.63, "O": -1.1}, "charges_of_unlike_sites_e": {"Nb1": 2.92, "Nb2": 2.79, "Se1": 2.22, "Se2": 3.03, "O1": -1.15, "O2": -1.13, "O3": -1.12, "O4": -1.14, "O5": -0.91, "O6": -1.08, "O7": -1.12, "O8": -1.12, "O9": -1.1, "O10": -1.1}, "mean_basin_volumes_Å3": {"Nb": 9.5, "Se": 11.1, "O": 14.9}}, "structure": {"cell": {"a": 5.156, "b": 5.6, "c": 7.374, "alpha": 72.08, "beta": 69.9, "gamma": 84.29}, "sites": [["Nb", "1a", 0, 0, 0], ["Nb", "1a", 0.05, 0.9428, 0.5009], ["Se", "1a", 0.4379, 0.5808, 0.204], ["Se", "1a", 0.6074, 0.3734, 0.7203], ["O", "1a", -0.0115, 0.8737, 0.7832], ["O", "1a", 0.2018, 0.6299, 0.4163], ["O", "1a", 0.3163, 0.7763, 0.018], ["O", "1a", 0.2765, 0.2961, 0.8083], ["O", "1a", 0.3558, 0.1004, 0.4144], ["O", "1a", 0.6402, 0.674, 0.6306], ["O", "1a", 0.7037, 0.7552, 0.1838], ["O", "1a", 0.721, 0.2718, 0.9185], ["O", "1a", 0.7626, 0.239, 0.5423], ["O", "1a", 0.9804, 0.0767, 0.23]], "relaxed_in": "r²SCAN+rVV10", "starting_structure": "a calculated one from the Alexandria database"}, "ground_state": {"method": "r²SCAN+rVV10", "program": "our DFT code", "energy_above_hull_meV_per_atom": 56, "magnetic_order": "none"}, "run_times": {"this_property": ["Our DFT code, r²SCAN+rVV10 single point with Bader charges (14 atoms, 225 k-points): 26 s on 16 vCPUs (AMD EPYC)."]}}